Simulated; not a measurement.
{"formula": "RbTe6", "space_group": "C2/c", "property": "band gap", "method": {"name": "HSE06, without phonons or spin–orbit coupling, but for the values that name the coupling", "program": "dft", "known_error": "In our tests HSE06 closed several narrow gaps, of up to 0.3 eV, and an optical one of 0.75 eV. A zero can also be false where the real crystal has a lower symmetry."}, "notes": ["The calculation keeps the crystal's symmetry, so it could miss a gap that needs orbitals or charges to order, or atoms to pair."], "values": {"band_gap_eV": 0.0, "band_gap_with_spin_orbit_eV": 0.0}, "structure": {"cell": {"a": 11.406, "b": 7.428, "c": 12.51, "beta": 109.02}, "sites": [["Rb", "4e", 0, 0.136, 0.25], ["Te", "8f", 0.0794, 0.1997, 0.5625], ["Te", "8f", 0.1858, 0.4539, 0.0969], ["Te", "8f", 0.2119, 0.4797, 0.8537]], "relaxed_in": "r²SCAN+rVV10", "starting_structure": "a calculated one from the Materials Project"}, "ground_state": {"method": "r²SCAN+rVV10", "program": "dft", "energy_above_hull_meV_per_atom": 8, "band_gap_eV": 0.0, "band_gap_with_spin_orbit_eV": 0.0, "magnetic_order": "none"}, "notes_on_the_results": {"notes": ["When HSE06 is made self-consistent with spin–orbit coupling, there is still no gap."]}, "run_times": {"this_property": ["HSE06 single point with band energies (14 atoms, 36 k-points, bands at 9 k-points): 34 s on 32 vCPUs (AMD EPYC).", "r²SCAN+SOC single point with band energies (14 atoms, 64 k-points, with a search for the band edges over many further k-points): 61 s on 16 vCPUs (AMD EPYC).", "HSE06+SOC single point with band energies (14 atoms, 36 k-points, bands at 3 k-points): 5.4 min on 16 vCPUs (AMD EPYC).", "r²SCAN single point (14 atoms, 24 k-points): 11 s on 4 vCPUs (AMD EPYC).", "r²SCAN single point (14 atoms, 192 k-points): 17 s on 16 vCPUs (AMD EPYC).", "r²SCAN single point with band energies (14 atoms, 96 k-points, bands at 162 k-points): 35 s on 16 vCPUs (AMD EPYC).", "Together these used 2.3 vCPU-hours."]}}